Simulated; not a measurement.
{"formula": "MnZn3", "space_group": "P6_3/mmc", "property": "electric field gradients and quadrupole couplings", "method": {"name": "r²SCAN", "program": "dft", "known_error": "In our tests on 74 crystals, none a known magnet or with a U, 83 quadrupole couplings lay typically 10% from the measured ones, but small ones can be far off, and in four salts with nearly degenerate d orbitals Fe's Mössbauer splittings were mostly 1.6 to 3 times too large."}, "notes": ["The gradients are for atoms at rest. Vzz is the tensor's principal value of largest size. A coupling is the size of eQVzz/h, for the isotope's tabulated quadrupole moment Q (Stone, IAEA, INDC(NDS)-0833, 2021).", "The gradients are those of the magnetic state, whose order, uneven filling of the orbitals or slight distortion can give a site a gradient or an asymmetry that the structure's symmetry forbids. Where it makes a site's atoms differ, the largest is given. An NQR line leaves out the hyperfine field of that order, which would split it.", "The remaining notes are on the crystal's structure and ground state.", "r²SCAN can give a metal moments that are too large, or that the real one lacks, and can choose the wrong order."], "caution": "Some of these results are doubtful; see the notes after them.", "structure": {"cell": {"a": 5.474, "c": 4.309}, "sites": [["Mn", "2c", "1/3", "2/3", 0.25], ["Zn", "6h", 0.8331, 0.6662, 0.25]], "relaxed_in": "r²SCAN", "starting_structure": "a calculated one from the Open Quantum Materials Database"}, "values": {"sites": {"Mn": {"Vzz_1e21_V_per_m2": 0.91, "asymmetry": 0.0, "Vzz_axis": "along c", "isotope": "55Mn", "quadrupole_coupling_size_MHz": 7.25, "highest_NQR_line_MHz": 2.18}, "Zn": {"Vzz_1e21_V_per_m2": 2.11, "asymmetry": 0.45, "isotope": "67Zn", "quadrupole_coupling_size_MHz": 6.23, "highest_NQR_line_MHz": 1.8}}}, "ground_state": {"method": "r²SCAN", "program": "dft", "energy_above_hull_meV_per_atom": 0, "magnetic_order": "ferromagnetic"}, "notes_on_the_results": {"notes": ["By Löwdin's projections, Mn's d orbitals hold 5.84 electrons, and dxy + dx²−y² − (dxz + dyz)/2 − dz² is +0.05, with z along the axis of Vzz. These counts move charge from anions to cations, so they compare only between sites with like neighbours, and to about 0.03 electron. A positive imbalance makes Vzz more positive, but uneven p orbitals, which aren't counted, often outweigh it.", "At Zn, a coarser mesh of k-points may change the gradient by up to a quarter, or by 0.04 × 10²¹ V/m² where it is small."]}, "run_times": {"this_property": ["r²SCAN single point with electric field gradients, 2 runs (8 atoms, spin-polarised): 26 s (2,160 k-points) and 52 s (4,275 k-points) on 16 vCPUs (AMD EPYC).", "r²SCAN single point (8 atoms, 972 k-points, spin-polarised): 72 s on 4 vCPUs (AMD EPYC).", "Together these used 26 vCPU-minutes."]}}